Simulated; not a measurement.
{"formula": "BaCo2Al9", "space_group": "P6/mmm", "property": "Bader charges", "method": {"name": "r²SCAN, with Bader's analysis of the density", "program": "our DFT code", "known_error": "In our tests on over 100 crystals, our DFT code's and VASP's mean charges of an element differed by 0.01 e in the median, and by about 0.3 e at most, in perchlorates, where our DFT code's match a calculation with all the electrons."}, "notes": ["Sites are numbered by element in the order of the structure's list, and are given only where an element's atoms differ by 0.05 e or more.", "A Bader charge is not an oxidation state: in a salt it's usually smaller, and in an alloy it also counts how the atoms share the space.", "Our own script averages the atoms' charges, and gives any maximum of the density on a bond between two like atoms of a non-metal or metalloid to those atoms.", "Electrons between the atoms, as in an electride, count as an atom's unless the density has a maximum there."], "structure": {"cell": {"a": 7.882, "c": 3.949}, "sites": [["Ba", "1a", 0, 0, 0], ["Co", "2c", "1/3", "2/3", 0], ["Al", "3f", 0.5, 0, 0], ["Al", "6m", 0.2168, 0.4336, 0.5]], "relaxed_in": "r²SCAN", "starting_structure": "a calculated one, made by putting other elements into a structure from the Materials Project or the Crystallography Open Database and relaxing it with the learned potential PET-OMat"}, "values": {"mean_charges_e": {"Ba": 1.17, "Co": -5.18, "Al": 1.02}, "charges_of_unlike_sites_e": {"Al1": 1.56, "Al2": 0.75}, "mean_basin_volumes_Å3": {"Ba": 27.0, "Co": 34.5, "Al": 12.9}}, "ground_state": {"method": "r²SCAN", "program": "our DFT code", "energy_above_hull_meV_per_atom": 0, "magnetic_order": "none"}, "run_times": {"this_property": ["Our DFT code, r²SCAN single point with Bader charges (12 atoms, 637 k-points): 48 s on 4 vCPUs (AMD EPYC)."]}}